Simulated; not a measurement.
{"formula": "Na2ZrSn3Se6", "space_group": "C2/m", "property": "Bader charges", "method": {"name": "r²SCAN+rVV10, with Bader's analysis of the density", "program": "our DFT code", "known_error": "In our tests on over 100 crystals, our DFT code's and VASP's mean charges of an element differed by 0.01 e in the median, and by about 0.3 e at most, in perchlorates, where our DFT code's match a calculation with all the electrons."}, "notes": ["A Bader charge is not an oxidation state: in a salt it's usually smaller, and in an alloy it also counts how the atoms share the space.", "Our own script averages the atoms' charges, and gives any maximum of the density on a bond between two like atoms of a non-metal or metalloid to those atoms.", "The values leave out spin–orbit coupling."], "caution": "The crystal's structure or ground state is in some doubt; see the notes after the results.", "structure": {"cell": {"a": 7.228, "b": 12.482, "c": 7.198, "beta": 108.92}, "sites": [["Na", "4g", 0, 0.3314, 0], ["Zr", "2a", 0, 0, 0], ["Sn", "2d", 0, 0.5, 0.5], ["Sn", "4h", 0, 0.1623, 0.5], ["Se", "4i", 0.2258, 0, 0.7541], ["Se", "8j", 0.2304, 0.1512, 0.2306]], "relaxed_in": "r²SCAN+rVV10", "starting_structure": "a calculated one from the Alexandria database"}, "values": {"mean_charges_e": {"Na": 0.85, "Zr": 2.0, "Sn": 0.98, "Se": -1.11}, "mean_basin_volumes_Å3": {"Na": 9.5, "Zr": 14.1, "Sn": 23.7, "Se": 33.8}}, "ground_state": {"method": "r²SCAN+rVV10", "program": "our DFT code", "energy_above_hull_meV_per_atom": 48, "magnetic_order": "none"}, "notes_on_the_results": {"notes": ["The remaining notes are on the crystal's structure and ground state.", "At its size, the gap in r²SCAN+rVV10 is typically 20 to 40% too narrow, by our tests, and can be under half the real one."]}, "run_times": {"this_property": ["Our DFT code, r²SCAN+rVV10 single point with Bader charges (12 atoms, 150 k-points): 23 s on 16 vCPUs (Intel Xeon)."]}}